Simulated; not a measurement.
{"formula": "Y2SeS", "space_group": "R3m", "property": "electric field gradients and quadrupole couplings", "method": {"name": "r²SCAN", "program": "dft", "known_error": "In our tests on 74 crystals, 83 quadrupole couplings of various elements lay typically 10% from the measured ones, and within 25% four times in five, though small ones can be far off."}, "notes": ["The gradients are for atoms at rest. Vzz is the tensor's principal value of largest size. A coupling is the size of eQVzz/h, for the isotope's tabulated quadrupole moment Q (Stone, IAEA, INDC(NDS)-0833, 2021). A site's number counts its element's sites in the structure's order."], "caution": "Some of these results are doubtful; see the notes after them.", "values": {"sites": {"Y1": {"Vzz_1e21_V_per_m2": -0.81, "asymmetry": 0.0}, "Y2": {"Vzz_1e21_V_per_m2": 0.1, "asymmetry": 0.0}, "Se": {"Vzz_1e21_V_per_m2": 2.14, "asymmetry": 0.0}, "S": {"Vzz_1e21_V_per_m2": -0.9, "asymmetry": 0.0, "Vzz_axis": "along c", "isotope": "33S", "quadrupole_coupling_size_MHz": 1.51, "highest_NQR_line_MHz": 0.756}}}, "structure": {"cell": {"a": 3.909, "c": 20.608}, "sites": [["Y", "3a", 0, 0, 0], ["Y", "3a", 0, 0, 0.1851], ["Se", "3a", 0, 0, 0.4244], ["S", "3a", 0, 0, 0.5951]], "relaxed_in": "r²SCAN", "starting_structure": "a calculated one from the Alexandria database"}, "ground_state": {"method": "r²SCAN", "program": "dft", "energy_above_hull_meV_per_atom": 0, "magnetic_order": "none"}, "notes_on_the_results": {"notes": ["By Löwdin's projections, S's p orbital along the axis of Vzz holds 1.56 electrons, and the two across it 1.55 each on average. These counts move charge from anions to cations, so they compare only between sites with like neighbours, and to about 0.03 electron. In our tests an imbalance of under 0.2 electron followed the gradient poorly.", "At Y1, Y2 and Se, a coarser mesh of k-points may change the gradient by up to a quarter, or by 0.04 × 10²¹ V/m² where it is small."]}, "run_times": {"this_property": ["r²SCAN single point with electric field gradients (4 atoms, 13,500 k-points): 24 s on 16 vCPUs (AMD EPYC).", "r²SCAN single point with electric field gradients (4 atoms, 4,624 k-points): 40 s on 4 vCPUs (AMD EPYC).", "r²SCAN single point (4 atoms, 2,704 k-points): 42 s on 4 vCPUs (AMD EPYC).", "Together these used 12 vCPU-minutes."]}}